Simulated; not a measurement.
{"formula": "Rb(H2Se)(SeH)", "space_group": "Cmc2_1", "property": "band gap", "method": {"name": "HSE06, without phonons or spin–orbit coupling, but for the values that name the coupling", "program": "dft", "known_error": "In our tests on crystals other than halides to which it gave 4 to 6 eV, HSE06 missed 14 measured band gaps by 0.4 eV on average, nearly always too narrow, and 28 edges of absorption by as much, either way."}, "notes": ["HSE06's band edges were sought on its k-mesh, at points where the ground state's bands lie at or near their edges, and where its own levels pointed to a narrower gap. So a place that symmetry doesn't fix is usually taken from those bands, and is only rough.", "Coordinates of k are in the reciprocal axes of the conventional cell."], "caution": "The crystal's structure or ground state is in some doubt; see the notes after the results.", "values": {"band_gap_eV": 4.04, "gap_type": "indirect", "valence_top_at": "near k = (0.05, 1, 0.2)", "conduction_bottom_at": "Γ", "least_direct_gap_eV": 4.09, "least_direct_gap_at": "Γ", "band_gap_with_spin_orbit_eV": 3.98}, "structure": {"cell": {"a": 5.007, "b": 14.324, "c": 7.412}, "sites": [["Rb", "4a", 0, 0.1092, 0], ["H", "4a", 0, 0.473, 0.3736], ["H", "8b", 0.2102, 0.1494, 0.5533], ["Se", "4a", 0, 0.2052, 0.4544], ["Se", "4a", 0, 0.4625, 0.1755]], "relaxed_in": "r²SCAN+rVV10", "starting_structure": "a calculated one, made by putting other elements into a structure from the Materials Project or the Crystallography Open Database and relaxing it with the learned potential PET-OMat"}, "ground_state": {"method": "r²SCAN+rVV10", "program": "dft", "energy_above_hull_meV_per_atom": 29, "band_gap_eV": 3.49, "magnetic_order": "none"}, "notes_on_the_results": {"notes": ["The gap with spin–orbit coupling is HSE06's, less the 0.06 eV that the coupling takes from the gap in r²SCAN on this structure.", "The remaining notes are on the crystal's structure and ground state.", "The crystal's relaxation moved far from the starting structure."]}, "run_times": {"this_property": ["HSE06 single point with band energies (12 atoms, 36 k-points, bands at 6 k-points): 28 s on 16 vCPUs (Intel Xeon).", "r²SCAN single point, 2 runs (12 atoms): 10 s (45 k-points) and 33 s (144 k-points) on 4 vCPUs (Intel Xeon).", "r²SCAN single point with band energies, 3 runs (12 atoms, 45 k-points): from 19 s (bands at 7 k-points) to 20 s (bands at 11 k-points) on 4 vCPUs (Intel Xeon), summing to 59 s.", "r²SCAN+SOC single point with band energies (12 atoms, 45 k-points, with a search for the band edges over many further k-points): 57 s on 16 vCPUs (Intel Xeon).", "Together these used 29 vCPU-minutes.", "Of these, the runs added for a study of the band edges with spin–orbit coupling (methods run: r²SCAN, r²SCAN+SOC) used 22 vCPU-minutes.", "A calculation may also rest on runs that weren't added for it."]}}